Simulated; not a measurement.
{"formula": "Y2Ti2O5S2", "space_group": "I4/mmm", "property": "orbital make-up of the electronic states", "method": {"name": "r²SCAN, with Löwdin's projections of the states", "program": "our DFT code", "known_error": "In our tests on 61 crystals, our DFT code and VASP agreed within 0.05 eV on a centre and 1 point on a share nine times in ten, but another choice of orbitals often changes a share by 10 to 60% of itself, and typically moves a centre by 0.1 eV, or by 0.3 for an early metal's d and 0.7 for a metal's p."}, "notes": ["Our DFT code projects the states on free atoms' orbitals, made orthogonal by Löwdin's method, and our own script averages over energy, so counts and shares are approximate.", "A shell's centre is the mean energy of the middle 80% of its filled states, over all its element's atoms, and its marks are the means around their 10% and 90% points. Its count includes its share of the bonds, so a formally empty shell has one too.", "What a shell has below the lowest energy that is counted, as in the 2s bands of N, O and F, is left out, so its count can be short.", "Energies are from the valence-band top, and states are counted down to −12 eV. A shell may have gaps between its marks, so its centre is a mean and needn't be a level. Weight in a distant band can pull a mark far out, and the centre too.", "The shares of the highest filled and the lowest empty state are means over any states that are degenerate with them. Those within 0.3 eV can differ, since a flatter band nearby can outweigh that state.", "The rest of the states lies in shells that aren't named, such as most elements' outer s, or in no orbital, as between the atoms. Most metals' empty p shells aren't projected on, so their neighbours' counts and shares take in part of that weight.", "The d shell of Y is wide enough to take in part of the neighbours' states, so its weight in the filled states can be too high.", "The remaining notes are on the crystal's structure and ground state.", "The gap in r²SCAN is typically 20 to 30% too narrow, by our tests."], "values": {"filled_shells": {"Y 4d": {"electrons_per_atom": 1.5, "centre_eV": -3.57, "lower_mark_eV": -9.8, "upper_mark_eV": -1.0}, "Ti 3d": {"electrons_per_atom": 2.0, "centre_eV": -4.89, "lower_mark_eV": -5.7, "upper_mark_eV": -3.0}, "O 2p": {"electrons_per_atom": 4.9, "centre_eV": -4.06, "lower_mark_eV": -5.6, "upper_mark_eV": -2.2}, "S 3p": {"electrons_per_atom": 4.8, "centre_eV": -1.73, "lower_mark_eV": -3.8, "upper_mark_eV": -0.5}}, "shares_within_0.3_eV_of_the_valence_band_top_percent": {"S 3p": 80, "O 2p": 9, "Y 4d": 4, "Ti 3d": 1, "the rest": 5}, "shares_within_0.3_eV_of_the_conduction_band_bottom_percent": {"Ti 3d": 94, "O 2p": 3, "Y 4d": 3}, "shares_of_the_highest_filled_state_percent": {"S 3p": 91, "O 2p": 4, "Y 4d": 3, "the rest": 2}, "shares_of_the_lowest_empty_state_percent": {"Ti 3d": 97, "Y 4d": 3}}, "structure": {"cell": {"a": 3.77, "c": 22.965}, "sites": [["Y", "4e", 0, 0, 0.3339], ["Ti", "4e", 0, 0, 0.0783], ["O", "2a", 0, 0, 0], ["O", "8g", 0, 0.5, 0.0991], ["S", "4e", 0, 0, 0.2047]], "relaxed_in": "r²SCAN", "starting_structure": "a calculated one from the Materials Project"}, "ground_state": {"method": "r²SCAN", "program": "our DFT code", "energy_above_hull_meV_per_atom": 0, "magnetic_order": "none"}, "run_times": {"this_property": ["Our DFT code, r²SCAN single point with density of states (11 atoms, 7×7×7 k-mesh, 15×15×15 k-mesh for the density of states): 13 s on 16 vCPUs (AMD EPYC)."]}}